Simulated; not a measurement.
{"formula": "In7Sn5", "space_group": "Pmm2", "property": "relaxed structure and formation energy", "method": {"name": "r²SCAN", "program": "dft", "known_error": "On alloys and other crystals with few anions or none in our tests, it missed measured formation enthalpies by 0.05 eV per atom and volumes by 1.5% on average. Its competing phases and elements may have used any of our builds. Put on one zero, their energies agreed within 0.13 meV per atom in nine of ten, but about one magnetic run in fifty ended in another state."}, "notes": ["A learned potential took the relaxation's first steps, and DFT finished it. No distortion of lower symmetry was looked for, except any that an order of spins or orbitals brings, so the crystal may be unstable against one.", "The hull is built from a list of measured and predicted phases of these elements, in the same method. Most of those were relaxed by a learned potential and then loosely by DFT, which in a few left the potential's cell as it was.", "The states at the Fermi level are averaged over about 0.1 eV.", "A label such as In1 counts that element's sites, in the structure's order.", "The formation energy is relative to tetragonal In and grey Sn.", "Our list of phases has no other structure of this formula, so none was compared.", "r²SCAN puts grey tin, the reference for Sn, about 0.1 eV per atom too far below white tin, the metal (against the real difference in Mehl et al., arXiv:2010.07168). So a metal's formation energy can be about 0.1 eV too high for each Sn atom, as our fit to measured intermetallics also finds, with a wide scatter. That changes its energy above the hull only where elemental Sn is a competing phase."], "structure": {"cell": {"a": 3.186, "b": 9.627, "c": 10.521}, "sites": [["In", "1a", 0, 0, 0], ["In", "1a", 0, 0, 0.5], ["In", "1d", 0.5, 0.5, 0.2553], ["In", "2g", 0, 0.3334, 0.5043], ["In", "2h", 0.5, 0.1675, 0.7496], ["Sn", "1d", 0.5, 0.5, 0.7566], ["Sn", "2g", 0, 0.3325, 1.0025], ["Sn", "2h", 0.5, 0.1668, 0.254]], "relaxed_in": "r²SCAN", "before_relaxation": {"source": "a calculated one from the Alexandria database", "space_group": "Pmm2", "cell": {"a": 3.291, "b": 10.081, "c": 9.953}, "sites": [["In", "1a", 0, 0, 0], ["In", "1a", 0, 0, 0.4992], ["In", "1d", 0.5, 0.5, 0.2487], ["In", "2g", 0, 0.3343, 0.5007], ["In", "2h", 0.5, 0.168, 0.7495], ["Sn", "1d", 0.5, 0.5, 0.7541], ["Sn", "2g", 0, 0.3349, 0.9993], ["Sn", "2h", 0.5, 0.1677, 0.2497]]}}, "values": {"formation_energy_eV_per_atom": 0.097, "energy_above_hull_meV_per_atom": 109, "cohesive_energy_eV_per_atom": 2.66, "band_gap_eV": 0.0, "states_at_fermi_level_per_eV_per_atom": 0.47, "unenhanced_sommerfeld_coefficient_mJ_per_K2_per_mol_of_atoms": 1.11, "density_g_per_cm3": 7.19, "volume_Å3_per_atom": 26.89, "magnetic_order": "none", "formation_energy_with_spin_orbit_eV_per_atom": 0.1, "band_gap_with_spin_orbit_eV": 0.0, "states_at_fermi_level_with_spin_orbit_per_eV_per_atom": 0.48, "dimensions_of_bonding": 3, "is_polar": true, "nearest_neighbours_Å": {"In–In": 3.19, "Sn–Sn": 3.19}, "neighbours": {"In1 and In3": "6 In at 3.19 to 3.48 Å and 6 Sn at 3.20 to 3.50 Å [cuboctahedron]", "In2 and In4": "8 In at 3.19 to 3.47 Å and 4 Sn at 3.44 to 3.49 Å [cuboctahedron]", "In5": "9 In at 3.19 to 3.48 Å and 3 Sn (1 at 3.20 and 2 at 3.48 Å) [cuboctahedron]", "Sn1": "6 Sn (2 at 3.19 and 4 at 3.44 Å) and 6 In (2 at 3.20 and 4 at 3.49 Å) [cuboctahedron]", "Sn2": "7 Sn at 3.19 to 3.48 Å and 5 In (1 at 3.20, 2 at 3.48 and 2 at 3.49 Å) [cuboctahedron]", "Sn3": "5 Sn (2 at 3.19, 1 at 3.21 and 2 at 3.48 Å) and 7 In at 3.21 to 3.50 Å [cuboctahedron]"}, "lowest_mixture_of_other_formulas": [{"formula": "In", "space_group": "Cmce", "share_of_atoms": 0.583, "formation_energy_eV_per_atom": -0.019, "lies_below_the_elements_reference": true, "structure_is_by_analogy": true}, {"formula": "Sn", "share_of_atoms": 0.417}], "energy_above_that_mixture_meV_per_atom": 109}, "notes_on_the_results": {"notes": ["The values with spin–orbit coupling rest on a further run, with no atom moved. All the others leave it out. The coupling's change in the states at the Fermi level is only rough, above all near a band's edge, since its tetrahedra aren't corrected for the bands' curvature.", "No moments survive from a start with parallel spins."]}, "run_times": {"relaxation_and_ground_state": ["The learned potential PET-MAD, first guess at the structure, which DFT may not use (12 atoms): 11 s on 4 vCPUs (Intel Xeon).", "r²SCAN single point, 3 runs (12 atoms): from 15 s (32 k-points, spin-polarised) to 41 s (108 k-points, spin-polarised, light settings) on 4 vCPUs (Intel Xeon), summing to 72 s.", "r²SCAN relaxation (12 atoms, 126 k-points, 10 steps): 22 s on 16 vCPUs (AMD EPYC).", "r²SCAN relaxation (12 atoms, 288 k-points, 6 steps): 89 s on 4 vCPUs (AMD EPYC 9R45).", "r²SCAN single point with band energies (12 atoms, 144 k-points, bands at 162 k-points): 50 s on 4 vCPUs (Intel Xeon 6975P-C).", "r²SCAN single point with density of states (12 atoms, 81 k-points, 648-point k-mesh for the density of states): 63 s on 4 vCPUs (Intel Xeon 6975P-C).", "r²SCAN+SOC single point with density of states (12 atoms, 81 k-points, 648-point k-mesh for the density of states): 6 s on one H100 GPU.", "Together these used 25 vCPU-minutes and 6 s of an H100."]}}